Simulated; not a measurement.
{"formula": "NiMnIn2O6", "space_group": "P2_1/c", "property": "surface energy and band edges", "of": {"face": "(1 1 1)", "termination": "3 O, with O at 0.26 Å beneath it as cut"}, "method": {"name": "r²SCAN+U (U = 2.4 eV on Ni and 1.7 eV on Mn) on a slab, with HSE06 for the band edges that are marked so", "program": "dft", "known_error": "Magnets with a gap are untested, and on ten faces of other crystals ionisation energies were on average 0.8 eV too low in r²SCAN and 0.4 eV off in HSE06, and up to 1.7 and 1.1 too low. No slab in those tests had a U."}, "notes": ["The slab was started in the crystal's magnetic order, and no other was tried at the face.", "The band edges are the crystal's own, and leave out the face's states in the gap.", "The moments are sizes, for each element's outermost atoms, however deep those lie. Each is within a sphere whose radius is about 0.4 of its atom's shortest bond, so a change in that bond at the face changes the value by that alone.", "With a U, the d or f electrons at a face may have several states, and no other was sought.", "The slab is bare and stoichiometric. A learned potential (PET-OMat) chose its cut and starting positions, from which r²SCAN+U relaxed it, with its middle held. A reconstruction may have been missed.", "The remaining notes are on the crystal's structure and ground state.", "In our tests on oxides, the gap in r²SCAN with a U missed measured ones by 0.5 eV on average, and was about as often too wide as too narrow.", "r²SCAN+U can choose the wrong magnetic order, or give one to a crystal that really has none."], "structure": {"cell": {"a": 5.139, "b": 5.352, "c": 9.136, "beta": 124.02}, "sites": [["Ni", "2a", 0, 0, 0], ["Mn", "2d", 0.5, 0, 0.5], ["In", "4e", 0.2246, 0.0631, 0.7472], ["O", "4e", 0.1406, 0.1896, 0.4377], ["O", "4e", 0.2448, 0.7062, 0.4281], ["O", "4e", 0.3882, 0.0577, 0.2621]], "relaxed_in": "r²SCAN+U (U = 2.4 eV on Ni and 1.7 eV on Mn)", "starting_structure": "a calculated one from the Materials Project", "slab": {"atoms": 120, "thickness_A": 15.9, "surface_cell": {"a": 7.42, "b": 10.59, "gamma": 91.7}}}, "values": {"surface_energy_J_per_m2": 1.34, "ionisation_energy_eV": 6.62, "electron_affinity_eV": 4.84, "ionisation_energy_hse06_eV": 7.16, "electron_affinity_hse06_eV": 4.42, "gap_at_face_eV": 0.91, "filled_surface_states_above_valence_top_eV": 0.3, "empty_surface_states_below_conduction_bottom_eV": 0.58, "tensile_surface_stress_averaged_over_directions_N_per_m": 1.6, "outer_atoms_move_out_from_slab_middle_A": {"O": -0.09}, "moment_within_spheres_of_topmost_atoms_μB": {"Ni": 1.63, "Mn": 2.6}, "their_moment_within_spheres_in_the_crystal_μB": {"Ni": 1.66, "Mn": 2.74}}, "ground_state": {"method": "r²SCAN+U", "program": "dft", "energy_above_hull_meV_per_atom": 43, "magnetic_order": "ferromagnetic"}, "notes_on_the_results": {"notes": ["The cut breaks 7.6 In–O (2.16 to 2.36 Å), 5.1 Mn–O (1.89 to 1.91 Å) and 5.1 Ni–O (2.11 Å) bonds per nm², besides 7.6 In–O (2.70 to 2.79 Å) contacts, for the two new faces together."]}, "run_times": {"this_property": ["The learned potential PET-OMat, first guess at the structure, which DFT may not use (20 atoms): 10 s on 4 vCPUs (Intel Xeon).", "The learned potential PET-OMat, screening and relaxations of candidate slabs, 4 runs: from 96 s (at most 96 atoms, 1 face) to 11 min (at most 200 atoms, 1 face) on 16 vCPUs (AMD EPYC), summing to 23 min.", "r²SCAN+U relaxation in a fixed cell, 2 runs (spin-polarised, cell with vacuum, 5 steps): 40 s (40 atoms, 12 k-points) and 2.4 min (80 atoms, 6 k-points) on 16 vCPUs (AMD EPYC).", "r²SCAN+U single point (80 atoms, 12 k-points, spin-polarised, cell with vacuum): 7 s on one H100 GPU.", "r²SCAN+U single point, 3 runs (spin-polarised): from 22 s (20 atoms, 60 k-points) to 99 s (40 atoms, 12 k-points, cell with vacuum) on 4 vCPUs, summing to 3.0 min.", "r²SCAN+U relaxation in a fixed cell, 4 runs (spin-polarised, cell with vacuum, 6 steps): from 92 s (60 atoms, 12 k-points) to 9.9 min (120 atoms, 15 k-points) on 16 vCPUs (AMD EPYC), summing to 17 min.", "r²SCAN+U single point, 14 runs (spin-polarised): from 17 s (40 atoms, 32 k-points) to 14 min (60 atoms, 121 k-points, cell with vacuum) on 16 vCPUs (AMD EPYC), summing to 41 min.", "r²SCAN+U single point (20 atoms, 4×4×4 k-mesh, spin-polarised): 27 s on 4 vCPUs (AMD EPYC).", "r²SCAN+U single point (120 atoms, 66 k-points, spin-polarised, cell with vacuum): 18 min on 32 vCPUs (AMD EPYC).", "r²SCAN+U single point with band energies, 3 runs (spin-polarised, cell with vacuum): from 2.7 min (60 atoms, 12 k-points, bands at 29 k-points) to 12 min (120 atoms, 18 k-points, bands at 22 k-points) on 16 vCPUs (AMD EPYC), summing to 20 min.", "r²SCAN+U single point with band energies (20 atoms, 36 k-points, bands at 1 k-point, spin-polarised): 19 s on 4 vCPUs (AMD EPYC).", "HSE06 single point with band energies (20 atoms, 36 k-points, bands at 8 k-points, spin-polarised): 48 s on 16 vCPUs (AMD EPYC).", "HSE06 single point, 3 runs (6 k-points, spin-polarised, cell with vacuum): from 2.4 min (40 atoms) to 14 min (80 atoms) on 16 vCPUs (AMD EPYC), summing to 27 min.", "Together these used 45 vCPU-hours and 7 s of an H100.", "These runs were for 4 cuts of its faces together."]}}